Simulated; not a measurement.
{"formula": "YZnGa2", "space_group": "Cmcm", "property": "optical response and colour of a metal", "method": {"name": "r²SCAN", "program": "dft", "known_error": "In our tests on 21 metals, its reflectance near 633 nm missed the measured one by 4 percentage points in the median, but by 19 to 28 in copper, TiN and AuAl₂, and in an earlier test by 38 in VN."}, "notes": ["The spectrum is that of independent particles, without local fields or spin–orbit coupling. The free electrons' damping isn't calculated, but taken as 0.1 eV. The transitions between bands are smeared by 0.1 eV, and their lifetimes, which would smooth peaks and dips, are left out.", "A reflectance is a flat surface's at normal incidence, and the colour is that of its mirror reflection in daylight. They and ε are means over polarisations. The film is free-standing and has that mean ε, and the sunlight is AM1.5G. The sphere is far smaller than the wavelength, and a value for a range is a mean over photon energy. The dip is the lowest clear local minimum from 390 to 750 nm, and its place is only rough.", "The lowest plasmon is taken as the first energy at which ε₁ rises through zero with an ε₂ under 2, or under 5 if that zero is sharp. The strongest peak of energy loss can lie far higher. Over 8 eV ε₁ often grazes zero, so the plasmon can be many eV wide, and another zero could have counted. Its energy hasn't been tested against measurement."], "structure": {"cell": {"a": 4.271, "b": 10.578, "c": 6.64}, "sites": [["Y", "4c", 0, 0.0871, 0.25], ["Zn", "4c", 0, 0.799, 0.25], ["Ga", "8f", 0, 0.3826, 0.0556]], "relaxed_in": "r²SCAN", "starting_structure": "a calculated one from the Alexandria database"}, "values": {"unscreened_plasma_energy_of_free_electrons_eV": 4.49, "least_unscreened_plasma_energy_over_polarisations_eV": 4.2, "polarisation_of_plasmon_and_onset": "along b", "lowest_plasmon_eV": 14.06, "interband_onset_eV": null, "reflectance_percent": {"450 nm": 57, "550 nm": 58, "633 nm": 57, "650 nm": 57}, "permittivity_at_633_nm": {"ε1": 4.4, "ε2": 28}, "dip_in_reflectance": {"wavelength_nm": 700, "reflectance_percent": 56}, "interband_ε2": {"0.5 eV": 36, "0.75 eV": 35, "1 eV": 38, "1.25 eV": 32, "1.5 eV": 27, "2 eV": 28, "3 eV": 20, "5 eV": 7.8}, "colour_CIELAB": {"L*": 81, "a*": -1, "b*": 1, "C*": 1}, "sunlight_absorbed_by_an_opaque_piece_percent": 40, "daylight_through_a_10_nm_film_percent": 16, "width_of_hyperbolic_range_eV": 0.0, "absorption_of_a_small_sphere_in_water_um2_per_um3": {"400 to 700 nm": 11, "700 to 1350 nm": 4.5}, "mean_interband_ε2_from_800_to_2500_nm": 33}, "ground_state": {"method": "r²SCAN", "program": "dft", "energy_above_hull_meV_per_atom": 97, "magnetic_order": "none"}, "notes_on_the_results": {"notes": ["The free electrons' plasma energy is 4.49 eV (4.2 along a, 4.9 along b and 4.3 along c). The plasmon is given for light polarised along b, where the crystal conducts best. That polarisation's ε₁ first rises through zero at 1.46 eV, but with an ε₂ of 31 that is too damped to count as a plasmon. The lowest zero that is sharp, or has little loss, is the plasmon at 14.06 eV.", "For light polarised along b, the ε₂ of the transitions between bands is already over 1 at 0.3 eV, the lowest energy that is looked at, so no onset is given. A clear window, in which it stays under 1 just above the plasmon, is looked for only where the plasmon lies under 5 eV.", "The absorption of a small sphere of it in water has no strong, clear peak between 0.5 and 5 eV, but rises to 63 μm² per μm³ by 5 eV. The sphere's plasmon needs ε₁ near −3.5 and a small ε₂.", "From 0.60 eV to 1.91 eV, ε₁ is negative for one polarisation and positive for another, and that is the widest of several such stretches. But to count as hyperbolic it has to be larger in size than ε₂ in both, and no such range is 0.05 eV wide. Within that stretch it comes nearest at 0.76 eV, where ε is −9.3 + 26i along a, −11 + 40i along b and 13 + 52i along c."]}, "run_times": {"this_property": ["r²SCAN single point with independent-particle optics (8 atoms, 384 k-points, 104 bands, k·p interpolation between the k-points): 1.7 min on 4 vCPUs (AMD EPYC)."]}}